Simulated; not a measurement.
{"formula": "NdIrP", "space_group": "I4_1md", "property": "Bader charges", "method": {"name": "r²SCAN, with Bader's analysis of the density", "program": "our DFT code", "known_error": "In our tests on ten compounds of lanthanides with 4f in the core, our DFT code's charge on the lanthanide was 0.03 to 0.08 e higher than VASP's, and no other element's differed by more."}, "notes": ["A Bader charge is not an oxidation state: in a salt it's usually smaller, and in an alloy it also counts how the atoms share the space.", "Our own script averages the atoms' charges, and gives any maximum of the density on a bond between two like atoms of a non-metal or metalloid to those atoms.", "Electrons between the atoms, as in an electride, count as an atom's unless the density has a maximum there.", "The values leave out spin–orbit coupling.", "The remaining notes are on the crystal's structure and ground state.", "A real form can lie above another if it is made at high pressure or temperature. DFT can also misrank two forms, as r²SCAN puts rutile above anatase, and hcp Co above bcc.", "Nd is calculated as trivalent, with its 4f electrons held in the core, so their moment and levels are left out. Its PAW file is pslibrary's, regenerated with an added f projector that was set by agreement with VASP.", "The ground state's values with spin–orbit coupling are our DFT code's without it, plus the changes that VASP finds in r²SCAN, since our DFT code can't add it with our PAW files that hold 4f electrons in the core."], "caution": "The crystal's structure or ground state is in some doubt; see the notes after the results.", "structure": {"cell": {"a": 4.103, "c": 14.17}, "sites": [["Nd", "4a", 0, 0, 0], ["Ir", "4a", 0, 0, 0.4115], ["P", "4a", 0, 0, 0.5789]], "relaxed_in": "r²SCAN", "starting_structure": "a calculated one from the Materials Project"}, "values": {"mean_charges_e": {"Nd": 1.7, "Ir": -1.01, "P": -0.68}, "mean_basin_volumes_Å3": {"Nd": 18.3, "Ir": 22.8, "P": 18.6}}, "ground_state": {"method": "r²SCAN", "program": "our DFT code", "energy_above_hull_meV_per_atom": 50, "magnetic_order_without_4f_moments": "none"}, "notes_on_the_results": {"notes": ["The remaining notes are on the crystal's structure and ground state.", "The crystal lies 50 meV per atom above another structure of this formula, one from Alexandria in space group P2_13."]}, "run_times": {"this_property": ["Our DFT code, r²SCAN single point with Bader charges (6 atoms, 800 k-points): 23 s on 4 vCPUs (AMD EPYC)."]}}